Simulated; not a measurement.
{"formula": "ZrTiCS", "space_group": "P6_3mc", "property": "plasma frequency and Fermi velocity", "method": {"name": "r²SCAN", "program": "The DFT code and BoltzTraP2 26.3.1", "known_error": "In our tests on 28 metals, its plasma frequencies missed the measured ones by 13% in the median and were mostly too high, most of all in the magnets Fe and FeSn, at 1.7 and 2.6 times the measured."}, "notes": ["BoltzTraP2 interpolated the bands from 6564 irreducible k-points. The sums over the Fermi surface are at 300 K, without spin–orbit coupling. The plasma frequency is Drude's, unscreened. All electrons are taken to have one mean free path λ, which isn't calculated. Correlations that make electrons heavier are left out."], "values": {"plasma_frequency_eV": 2.89, "rms_fermi_velocity_1e5_m_per_s": 4.46, "resistivity_times_mean_free_path_1e-16_ohm_m2": 29.4, "lowest_plasma_frequency_eV": 2.2, "highest_plasma_frequency_eV": 3.18, "resistivity_times_mean_free_path_along_best_axis_1e-16_ohm_m2": 24.6, "resistivity_times_mean_free_path_along_worst_axis_1e-16_ohm_m2": 48.0}, "structure": {"cell": {"a": 3.323, "c": 11.706}, "sites": [["Zr", "2b", "1/3", "2/3", 0], ["Ti", "2b", "1/3", "2/3", 0.3005], ["C", "2a", 0, 0, 0.3911], ["S", "2b", "1/3", "2/3", 0.6577]], "relaxed_in": "r²SCAN", "starting_structure": "a calculated one from the Open Quantum Materials Database"}, "ground_state": {"method": "r²SCAN", "program": "dft", "energy_above_hull_meV_per_atom": 33, "magnetic_order": "none"}, "notes_on_the_results": {"notes": ["The plasma frequency is 3.18 eV in the ab plane and 2.20 along c, with a root mean square of 2.89. On their own k-mesh, these sums have 0.22 states per eV and atom at the Fermi level.", "The resistivity times λ is 24.6 × 10⁻¹⁶ Ω m² in the ab plane and 48.0 along c, with a harmonic mean of 29.4."]}, "run_times": {"this_property": ["r²SCAN single point with band energies, 2 runs (8 atoms, 576 k-points): 16 s (bands at 72 k-points) and 16 s (bands at 176 k-points) on 4 vCPUs (AMD EPYC).", "r²SCAN single point with band energies, 12 runs (8 atoms, 576 k-points): from 9 s (bands at 320 k-points) to 31 s (bands at 2,188 k-points) on 16 vCPUs (AMD EPYC), summing to 3.5 min.", "BoltzTraP2, band interpolation and Boltzmann transport, 5 runs (8 atoms): from 5 s (6 bands, 72 irreducible k-points) to 64 s (6 bands, 2,520 irreducible k-points) on 4 vCPUs (AMD EPYC), summing to 92 s.", "BoltzTraP2, band interpolation and Boltzmann transport (8 atoms, 6 bands, 6,564 irreducible k-points): 5.2 min on 32 vCPUs (AMD EPYC).", "Together these used 3.9 vCPU-hours."]}}